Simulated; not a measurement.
{"material": "amorphous Si₈₀Al₂₀ oxynitride with 48% N", "nominal_atomic_percent": {"Al": 7.9, "N": 29.04, "O": 31.46, "Si": 31.59}, "how_its_cells_were_made": "The learned potential PET-MAD-S 1.6 cooled 6 melts of about 102 atoms (starting temperature 3800 to 4300 K) at 83 to 94 K/ps, with its pressure corrected to DFT's, to 45% of their starting temperature, and then to 300 K in a few ps. VASP, in r²SCAN+rVV10 without spin, then relaxed each glass's atoms and volume at 0 K. Springs kept the hot anions from pairing. So fast a quench leaves more disorder than a real glass has, and the composition may really crystallise or unmix.", "cell": "Number 2 of 6. One cell's values scatter about the glass's.", "atoms_in_the_cell": {"Al": 8, "N": 28, "O": 30, "Si": 30}, "structure": {"method": "A learned potential's quench, last relaxed in r²SCAN+rVV10 by our DFT code.", "cubic_cell_side_angstrom": 10.429, "positions_angstrom": {"Al": [[8.29, 7.99, 0.14], [1.58, 7.15, 7.57], [6.81, 0.8, 4.58], [2.83, 6.12, 1.59], [5.66, 9.67, 6.93], [9.99, 0.93, 4.94], [5.43, 8.43, 0.2], [7.8, 4.16, 1.16]], "N": [[6.5, 1.57, 2.94], [8.56, 5.57, 2.16], [8.83, 2.64, 1.61], [4.6, 2.94, 9.21], [9.14, 3.91, 7.4], [8.05, 8.3, 1.88], [1.44, 8.93, 8.46], [0.33, 7.89, 6.41], [10.1, 0.15, 6.63], [7.47, 9.31, 6.89], [3.41, 4.99, 0.25], [2.52, 9.66, 6.02], [3.95, 6.13, 2.99], [3.95, 2.5, 1.59], [7.0, 8.87, 9.71], [9.94, 7.15, 10.38], [9.27, 7.67, 3.92], [8.62, 0.22, 3.57], [4.46, 0.48, 7.66], [7.79, 1.47, 6.05], [6.04, 3.8, 1.15], [0.23, 4.51, 0.6], [6.74, 3.85, 7.43], [0.24, 4.0, 3.03], [4.57, 5.41, 7.99], [10.38, 5.36, 5.46], [2.93, 6.99, 6.27], [0.22, 9.21, 1.96]], "O": [[5.2, 0.18, 5.36], [2.83, 6.95, 8.96], [4.28, 3.22, 6.55], [1.65, 3.77, 7.01], [2.19, 7.92, 0.64], [5.08, 5.6, 5.39], [4.09, 9.12, 9.72], [5.15, 3.65, 3.78], [8.21, 3.84, 4.82], [3.03, 1.0, 10.06], [2.72, 0.05, 2.11], [5.28, 6.76, 10.2], [10.38, 2.62, 5.22], [5.61, 7.72, 6.95], [6.49, 6.87, 3.53], [5.78, 0.77, 10.03], [7.61, 6.49, 8.29], [5.04, 8.44, 1.9], [2.05, 8.41, 3.72], [1.01, 6.5, 2.1], [4.47, 8.27, 4.51], [8.19, 0.73, 8.7], [2.82, 4.29, 4.69], [0.4, 5.64, 8.31], [8.01, 0.34, 0.86], [8.46, 4.82, 9.79], [1.19, 1.96, 1.25], [8.17, 6.8, 5.99], [2.72, 1.71, 5.56], [0.87, 0.37, 3.97]], "Si": [[4.24, 4.93, 4.16], [8.01, 1.25, 2.2], [7.89, 4.85, 8.19], [8.47, 0.26, 7.15], [10.06, 5.52, 9.83], [2.93, 8.27, 5.11], [2.73, 1.38, 1.19], [4.09, 5.99, 9.49], [9.16, 9.1, 2.9], [1.53, 9.78, 2.98], [5.45, 2.79, 2.44], [10.25, 5.33, 2.09], [4.49, 3.63, 0.38], [7.25, 0.1, 9.89], [2.78, 3.28, 5.94], [4.48, 6.44, 6.63], [0.21, 4.55, 6.96], [2.64, 8.55, 9.52], [7.94, 3.16, 6.32], [0.61, 7.83, 1.09], [5.01, 7.48, 3.17], [7.98, 6.97, 2.94], [3.64, 0.52, 6.14], [9.73, 7.01, 5.43], [9.86, 3.97, 4.52], [0.05, 3.03, 1.56], [5.07, 3.8, 7.82], [0.91, 9.45, 6.89], [7.33, 7.62, 7.09], [4.43, 1.2, 9.2]]}}, "density": {"method": "The volume that VASP's r²SCAN+rVV10 gave after the learned potential's quench.", "known_error": "It was 4% from the measured density (root mean square) in 45 oxide glasses and dense films.", "g_per_cm3": 2.83}, "thermal_conductivity": {"method": "Calculated by the harmonic theory of Allen and Feldman, in r²SCAN+rVV10 without spin, by our plane-wave PAW DFT code. That relaxed the cell's atoms again at its volume, to 0.003 eV/Å, and found its force constants by perturbation theory, at 500 eV and Γ. They were interpolated to 4×4×4 wavevectors, with the long-ranged forces of the Born charges. A mode's diffusivity sums its couplings to the others by the heat flux, and we gave that sum's delta function a Gaussian's standard deviation of 1.7 meV, which is four spacings of the lower half of the modes. The modes have Bose–Einstein statistics, and the structure is frozen at every temperature. Anharmonicity, the long free paths of sound waves, any electrons' heat and a film's interfaces are left out.", "known_error": "It usually reads low, and it failed its check on films. For about 55 bulk oxide glasses at room temperature, it gave a median 0.8 of the measured value, and 0.65 to 1.1 for eight in ten. About a quarter of those were measured as diffusivities, which we multiplied by our own heat capacities. For 19 oxide and nitride films the median was 0.8 too, but that range was 0.5 to 1.6, and it predicted the changes between one laboratory's films no better than assuming none. In–Zn and In–Ga–Zn oxides read 0.45 to 0.75, and no oxide of Hf or Zr could be checked. Other temperatures are nearly unchecked, and the cold values can be much lower still, as Si₃N₄'s was at 100 K.", "cautions": ["Some of these results are doubtful; see the notes after them."], "at_300_k_w_per_m_k": 1.2, "along_x_y_and_z_at_300_k_w_per_m_k": [1.19, 1.2, 1.22], "by_temperature_w_per_m_k": {"100 K": 0.476, "150 K": 0.742, "200 K": 0.941, "250 K": 1.09, "300 K": 1.2, "400 K": 1.36, "500 K": 1.45, "600 K": 1.51}, "notes_on_the_results": {"cautions": ["In this cell, halving or doubling the Gaussian changes the value at 100 K by 11%."]}}, "dielectric_response": {"method": "Perturbation theory in r²SCAN+rVV10 by our DFT code, on a shifted 2×2×2 mesh, with the ions' part from the harmonic modes at Γ. One soft mode can dominate that part in a cell.", "known_error": "These weren't themselves checked against measurements. In 356 oxide cells both constants were a median 2% above those of a method in VASP, whose static constant erred by about 25% against measured oxides. That one was 1.6 to 1.8 times too high for five of nine films with much La or Zr, and only 0.4 to 0.6 of the four highest measured constants, those of Nb₂O₅, SrTa₂O₆, LaLuO₃ and a bismuth borate.", "electronic_dielectric_constant": 3.19, "static_dielectric_constant": 6.76, "mean_born_charges_e": {"Al": 2.76, "N": -2.21, "O": -1.89, "Si": 3.22}}, "run_times": ["r²SCAN+rVV10 relaxation, perturbation theory with a field and Allen–Feldman sums in our DFT code (96 atoms): 386 s on 16 vCPUs (AMD EPYC)."]}